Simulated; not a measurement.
{"title": "On α-AlF₃(01-12) with one added AlF₃ unit, one Al atom takes 3 OH in exchange for the surface's halide", "sort": "ligand exchange", "process": "A model of a step in thermal atomic layer etching. Materials and reagents are varied systematically, so this pair needn't be a known or workable etch.", "surface": "α-AlF₃(01-12) with one added AlF₃ unit. The reacting atom is the added Al. It starts with 5 F as neighbours, of which 1 F is terminal.", "notation": "Each energy is that of its equation's right side less the left, so it's negative where energy is released. What isn't in square brackets is a gas.", "series": [{"series": "On fluorides and fluorinated surfaces, a metal atom takes 3 OH in exchange for the surface's halide", "what_changes": "the surface", "here": "α-AlF₃(01-12) with one added AlF₃ unit"}, {"series": "On surfaces of AlF₃, a metal atom takes 3 OH in exchange for the surface's halide", "what_changes": "the face or the site", "here": "α-AlF₃(01-12) with one added AlF₃ unit"}, {"series": "On α-AlF₃(01-12) with one added AlF₃ unit, one Al atom takes 3 of an anionic ligand in exchange for the surface's halide", "what_changes": "the ligand", "here": "OH"}, {"series": "On α-AlF₃(01-12) with one added AlF₃ unit, one Al atom takes one OH after another", "what_changes": "their number", "here": 3}, {"series": "On fluorides and fluorinated surfaces, a metal atom takes as many OH as its valence", "what_changes": "the surface", "here": "α-AlF₃(01-12) with one added AlF₃ unit"}], "method": {"slab": "The slab was cut from the crystal, at r²SCAN+rVV10's lattice, as a stoichiometric and nonpolar one whose ending the learned potential PET-MAD chose. Both its sides were relaxed in r²SCAN+rVV10 before its lowest atoms were held. One formula unit was then put on top, in the lowest place that the potential found, as a model of a rough surface. For this record DFT relaxed all but the 56 held atoms of the slab's 196 (Al₄₉F₁₄₇), in a periodic cell of 13.87 by 13.87 Å at 88° (1.92 nm²) that is 32.5 Å high.", "dft": "Plane-wave PAW DFT in our DFT code, with a cutoff of 570 eV (around which the plane waves fade out), the Γ point alone, Gaussian smearing of 0.02 eV and a dipole correction. Each gas is one molecule in a box, at the same cutoff. Structures were converged on r²SCAN+rVV10's own forces, to 0.03 eV/Å unless a doubt says otherwise, by our optimiser, in which a learned potential only chooses the next point. Each energy is then a single point with a search for lower electronic states, magnetic ones included. The values in HSE06-D3(BJ), rev-vdW-DF2, RPBE and ωB97M-V are such single points on r²SCAN+rVV10's structures, and not those methods' own minima or saddles. RPBE has no dispersion term, so can put a state that dispersion binds, as it does a large adsorbed molecule, far too high.", "search": "Each changed surface was searched with the potential PET-MAD-S 1.6, learned from r²SCAN without spin, with D3(BJ) added, in 432 to 480 relaxations from random starts, short hot dynamics, ligands placed anew and hops of anions. Only forms in which every ligand is whole and bonded to the reacting atom, and no other metal atom has moved by over 1.6 Å, were counted. Those counts include a deeper search, from new starts and with more moves of anions, for the surface with 2 OH on its Al atom and 2 F fewer, the surface with 3 OH on its Al atom and 3 F fewer and the surface without its Al atom and 3 F. The vacancy was also searched without the limit on moves, which gained 0.1 eV at most. More starts were then made from these states' forms and their relatives' (with other ligands, or more or fewer, on this slab or a like one), and most were first relaxed and ranked with a second learned potential. Such a start led DFT to the given form of [the surface with 2 OH on its Al atom and 2 F fewer]. This record's counts and times leave out that ranking, and the starts that weren't kept. Molecules' shapes and spins were searched with the learned potential OrbMol-v2. DFT relaxed the lowest one or few of each, and its own lowest is given. A lower form may exist.", "crystal": "The bulk crystal is AlF₃ in the space group R-3c, relaxed in r²SCAN+rVV10, with a 5×5×5 mesh of k-points."}, "known_errors": ["This sort missed our check against the temperatures at which chlorosilanes and TiCl₄ begin to etch fluoride powders, which tests only an order. Over 17 cases, the energy of an atom's whole removal from one flat face in r²SCAN+rVV10 put 28 of 38 like pairs (74%) in the measured order, where the mark was 75% and chance gives 50%. Those cases rest on seven slabs, and no other ligand or sort of surface was tested.", "A search with twice the effort and another seed led DFT to a form of one of the changed surfaces over 0.1 eV lower in 11 of 46 repeated cases (by up to 1.33 eV). Those repeats were made without any deeper search. On halides, slabs with 1.5 to 2.1 times the atoms changed 12 cases' energies by 0.076 eV on average (2.1% of their mean size), and by at most 0.22. VASP, on the same structures and where it found the same total moments, changed 26 cases' energies by 0.035 eV on average (1.3% of their mean size), and by at most 0.18. A finer k-mesh changed 24 cases' energies by 0.007 eV on average (0.2% of their mean size), and by at most 0.08.", "With two or more ligands on the atom, one search alone can miss a far lower form. ", "Molecules and crystals passed our check of the changes between like cases, against measured or tabulated enthalpies, which include the vibrations that these energies lack. r²SCAN+rVV10's mean errors, with their shares of the enthalpies' mean size, were 0.17 eV (5%) for 19 sublimations of halides, 0.10 eV (9%) for 13 gaseous dimers and adducts, 0.31 eV (33%) for 9 gas reactions that each exchange two to four F for Cl (half of it from InF₃ alone) and 0.33 eV (35%) for 4 reactions that form gaseous acetylacetonates. In the first two groups its values mostly lie above the enthalpies. On r²SCAN+rVV10's structures the four shares were 4, 8, 50 and 52% in HSE06-D3(BJ); 11, 10, 39 and 46% in rev-vdW-DF2; 43, 42, 41 and 53% in RPBE; 4, 5, 35 and 24% in ωB97M-V.", "Energies are electronic ones, extrapolated to no smearing, with no zero-point, thermal or entropy terms and no spin–orbit coupling. They hold for this slab and coverage, and the slab's size wasn't varied for this case.", "These are differences between minima. No barrier was calculated, nor any decomposition of the ligands, and each gas is the one written molecule, though some would condense or form larger ones."], "doubts": ["Some of these results are doubtful; see the notes after them."], "values": [{"quantity": "energy to take up the last ligand from its acid", "definition": "[the surface with 2 OH on its Al atom and 2 F fewer] + H₂O → [the surface with 3 OH on its Al atom and 3 F fewer] + HF", "eV": {"r²SCAN+rVV10": 0.17, "HSE06-D3(BJ)": 0.1, "rev-vdW-DF2": 0.07, "RPBE": 0.16, "ωB97M-V": 0.17}, "agreement": "The 4 methods with dispersion agree on the sign, and span 0.10 eV, or 59% of r²SCAN+rVV10's value. RPBE, without dispersion, has the same sign as r²SCAN+rVV10."}, {"quantity": "energy for the atom to leave with its ligands", "definition": "[the surface with 3 OH on its Al atom and 3 F fewer] → [the surface without its Al atom and 3 F] + Al(OH)₃", "eV": {"r²SCAN+rVV10": 4.65, "HSE06-D3(BJ)": 4.4, "rev-vdW-DF2": 4.1, "RPBE": 2.79, "ωB97M-V": 4.49}, "agreement": "The 4 methods with dispersion agree on the sign, and span 0.55 eV, or 12% of r²SCAN+rVV10's value. RPBE, without dispersion, has the same sign as r²SCAN+rVV10."}, {"quantity": "energy for the atom to leave as its plain halide", "definition": "[the starting surface] → [the surface without its Al atom and 3 F] + AlF₃", "eV": {"r²SCAN+rVV10": 3.51, "HSE06-D3(BJ)": 3.19, "rev-vdW-DF2": 2.85, "RPBE": 1.82, "ωB97M-V": 3.32}, "agreement": "The 4 methods with dispersion agree on the sign, and span 0.66 eV, or 19% of r²SCAN+rVV10's value. RPBE, without dispersion, has the same sign as r²SCAN+rVV10."}, {"quantity": "energy of the whole removal from this site", "definition": "[the starting surface] + 3 H₂O → [the surface without its Al atom and 3 F] + Al(OH)₃ + 3 HF", "eV": {"r²SCAN+rVV10": 4.96, "HSE06-D3(BJ)": 4.57, "rev-vdW-DF2": 4.26, "RPBE": 3.29, "ωB97M-V": 4.72}, "agreement": "The 4 methods with dispersion agree on the sign, and span 0.70 eV, or 14% of r²SCAN+rVV10's value. RPBE, without dispersion, has the same sign as r²SCAN+rVV10."}, {"quantity": "energy of the whole removal from the bulk crystal", "definition": "[one Al atom's share of the bulk crystal] + 3 H₂O → Al(OH)₃ + 3 HF", "eV": {"r²SCAN+rVV10": 4.88, "HSE06-D3(BJ)": 4.52, "rev-vdW-DF2": 4.24, "RPBE": 3.28, "ωB97M-V": 4.65}, "agreement": "The 4 methods with dispersion agree on the sign, and span 0.64 eV, or 13% of r²SCAN+rVV10's value. RPBE, without dispersion, has the same sign as r²SCAN+rVV10."}], "notes": ["With 2 OH, the Al atom has moved 3.5 Å from its site."], "states": {"about": "All of these are r²SCAN+rVV10's, unless a key names another method. An atom's number is its place in the cell, and a bonded neighbour is any atom within about 1.3 times the sum of the covalent radii. A slab's gap and edges are those of the whole thin slab at its k-points, surface states and underside included, so they aren't the material's own. Where a molecule has no bound empty level, its LUMO is a state of its box. The dipole is the whole cell's, and is positive where its positive end is on top. Numbers differ from state to state. Positions are those of the reacting atom, its ligands and their bonded neighbours, or of the atoms around a vacancy, with the vacuum along +z.", "each": [{"state": "the starting surface", "formula": "Al₄₉F₁₄₇", "bonded_neighbours_Å": {"Al193": "F195 1.63, F181 1.83, F196 1.84, F194 1.84, F183 1.85"}, "bonds_that_tie_it_to_the_surface_Å": {"Al193": [1.83, 1.84, 1.84, 1.85]}, "bader_charges_e": {"Al193": 2.64}, "gap_eV": {"r²SCAN+rVV10": 6.67, "HSE06-D3(BJ)": 8.11}, "band_edges_from_the_vacuum_eV": {"r²SCAN+rVV10": {"highest_filled": -9.94, "lowest_empty": -3.27}, "HSE06-D3(BJ)": {"highest_filled": -11.13, "lowest_empty": -3.02}}, "dipole_e_Å": 0.18, "positions_Å": "F181 3.50 0.83 16.38; F183 1.04 3.36 16.57; Al193 2.30 2.06 16.99; F194 1.07 0.82 16.41; F195 2.34 2.02 18.61; F196 3.59 3.25 16.41"}, {"state": "the surface with 2 OH on its Al atom and 2 F fewer", "formula": "Al₄₉H₂O₂F₁₄₅", "other_starts_relaxed_by_dft_lie_higher_by_eV": [0.07, 0.09, 0.22, 0.24], "bonded_neighbours_Å": {"Al192": "F194 1.64, F193 1.86, F183 1.92, O195 1.88, O197 1.90"}, "bonds_that_tie_it_to_the_surface_Å": {"Al192": [1.86, 1.92]}, "ligands'_bonds_to_metal_atoms_Å": ["OH: O195–Al42 1.84, O195–Al192 1.88", "OH: O197–Al35 1.82, O197–Al192 1.90"], "rise_from_its_starting_place_Å": -0.07, "bader_charges_e": {"Al192": 2.63, "O195": -1.47, "O197": -1.46, "sum over the ligands": -1.67}, "gap_eV": {"r²SCAN+rVV10": 6.71, "HSE06-D3(BJ)": 8.07}, "dipole_e_Å": 0.58}, {"state": "the surface with 3 OH on its Al atom and 3 F fewer", "formula": "Al₄₉H₃O₃F₁₄₄", "other_starts_relaxed_by_dft_lie_higher_by_eV": [0.07, 0.15, 0.2], "bonded_neighbours_Å": {"Al191": "F193 1.64, O198 1.78, O196 1.80, O194 1.86"}, "bonds_that_tie_it_to_the_surface_Å": {"Al191": "none"}, "ligands'_bonds_to_metal_atoms_Å": ["OH: O194–Al45 1.89, O194–Al191 1.86", "OH: O196–Al35 1.86, O196–Al191 1.80", "OH: O198–Al34 1.84, O198–Al191 1.78"], "rise_from_its_starting_place_Å": 0.15, "bader_charges_e": {"Al191": 2.6, "O194": -1.46, "O196": -1.53, "O198": -1.51, "sum over the ligands": -2.55}, "gap_eV": {"r²SCAN+rVV10": 6.55, "HSE06-D3(BJ)": 7.94}, "band_edges_from_the_vacuum_eV": {"r²SCAN+rVV10": {"highest_filled": -9.35, "lowest_empty": -2.8}, "HSE06-D3(BJ)": {"highest_filled": -10.52, "lowest_empty": -2.58}}, "dipole_e_Å": 0.77, "positions_Å": "Al34 4.14 3.88 14.60; Al35 3.84 0.47 14.76; Al45 0.65 3.73 14.99; Al191 2.89 2.69 17.14; F193 2.88 2.65 18.78; O194 1.27 3.51 16.76; H195 0.71 3.57 17.54; O196 3.20 1.08 16.39; H197 2.38 0.52 16.56; O198 4.26 3.57 16.41; H199 5.10 3.81 16.85"}, {"state": "H₂O", "formula": "H₂O", "bonded_neighbours_Å": {"H1": "O2 0.96"}, "bader_charges_e": {"H1": 0.57, "O2": -1.14}}, {"state": "HF", "formula": "HF", "bonded_neighbours_Å": {"H1": "F2 0.92"}, "bader_charges_e": {"H1": 0.72, "F2": -0.72}}, {"state": "the surface without its Al atom and 3 F", "formula": "Al₄₈F₁₄₄", "bonded_neighbours_Å": {"F180": "Al35 1.66", "F192": "Al45 1.66", "Al45": "F192 1.66, F173 1.84, F169 1.84, F182 1.85, F174 1.86, F168 1.90", "Al34": "F150 1.73, F173 1.76, F149 1.76, F148 1.76, F152 1.76", "Al47": "F146 1.73, F65 1.75, F169 1.76, F145 1.76, F175 1.76", "F182": "Al16 1.76, Al45 1.85", "Al16": "F101 1.73, F102 1.75, F100 1.76, F182 1.76, F103 1.76"}, "gap_eV": {"r²SCAN+rVV10": 6.76, "HSE06-D3(BJ)": 8.2}, "dipole_e_Å": 0.0, "positions_Å": "Al16 -2.95 3.88 14.53; Al34 3.98 3.88 14.53; Al45 0.55 3.86 14.92; Al47 0.38 0.41 14.53; F180 3.59 0.81 16.50; F182 -1.21 4.09 14.41; F192 0.24 4.27 16.49"}, {"state": "Al(OH)₃", "formula": "AlH₃O₃", "other_starts_relaxed_by_dft_lie_higher_by_eV": [0.06], "bonded_neighbours_Å": {"Al1": "O6 1.69, O4 1.69, O2 1.69"}, "bader_charges_e": {"Al1": 2.55, "O2": -1.44, "O4": -1.44, "O6": -1.44}, "homo_lumo_gap_eV": {"r²SCAN+rVV10": 6.64, "HSE06-D3(BJ)": 7.45}, "positions_Å": "Al1 8.72 7.67 8.20; O2 10.29 7.19 8.57; H3 10.50 6.42 9.10; O4 7.41 6.78 8.77; H5 6.50 7.01 8.59; O6 8.45 9.05 7.26; H7 9.16 9.59 6.91"}, {"state": "AlF₃", "formula": "AlF₃", "bonded_neighbours_Å": {"Al1": "F4 1.63, F3 1.63, F2 1.63"}, "bader_charges_e": {"Al1": 2.6, "F4": -0.87}}]}, "notes_on_the_results": {"doubts": ["In the surface with 3 OH on its Al atom and 3 F fewer no anion ties that atom to the surface, and AlH₃O₃F is held as an anion, with a Bader charge of -0.8. So that state is an ion pair, and not an adsorbed neutral molecule."]}, "run_times": ["r²SCAN+rVV10 relaxation in our DFT code, with the learned potential PET-MAD choosing the steps, 12 runs (192 to 199 atoms): 60 to 413 s each on 16 vCPUs (AMD EPYC, AMD EPYC 9755, Intel Xeon).", "r²SCAN+rVV10 single point in our DFT code, with a search for lower electronic states, 12 runs (192 to 199 atoms): 101 to 281 s each on 16 vCPUs (AMD EPYC, AMD EPYC 9755, Intel Xeon, Intel Xeon 6975P-C).", "search for low forms with the learned potential PET-MAD and D3(BJ), 9 runs (192 to 199 atoms): 2,027 to 7,269 s each on 16 vCPUs (AMD EPYC, Intel Xeon).", "search for low forms with the learned potential PET-MAD and D3(BJ) (196 atoms): 4,768 s on 32 vCPUs (AMD EPYC).", "rev-vdW-DF2 single point in our DFT code, with a search for lower electronic states, 5 runs (192 to 199 atoms): 75 to 206 s each on 16 vCPUs (AMD EPYC, AMD EPYC 9755, Intel Xeon 6975P-C).", "RPBE single point in our DFT code, with a search for lower electronic states, 5 runs (192 to 199 atoms): 63 to 132 s each on 16 vCPUs (AMD EPYC, AMD EPYC 9755, Intel Xeon, Intel Xeon 6975P-C).", "HSE06-D3(BJ) single point in our DFT code, with a search for lower electronic states (196 atoms): 17 s on one H200.", "ωB97M-V single point in our DFT code, with a search for lower electronic states (196 atoms): 52 s on one H200.", "HSE06-D3(BJ) single point in our DFT code, with a search for lower electronic states, 2 runs (198 to 199 atoms): 20 to 21 s each on one H100.", "ωB97M-V single point in our DFT code, with a search for lower electronic states, 2 runs (198 to 199 atoms): 53 to 54 s each on one H100.", "search for a molecule's low forms with the learned potential OrbMol-v2, 4 runs (2 to 7 atoms): 8 to 21 s each on 8 vCPUs (AMD EPYC).", "r²SCAN+rVV10 relaxation of a molecule in our DFT code, with the learned potential OrbMol-v2 choosing the steps, 5 runs (2 to 7 atoms): 12 to 35 s each on 16 vCPUs (AMD EPYC, Intel Xeon).", "r²SCAN+rVV10 single point of a molecule in our DFT code, with a search for lower electronic states, 5 runs (2 to 7 atoms): 29 to 91 s each on 8 vCPUs (AMD EPYC, Intel Xeon).", "rev-vdW-DF2 single point of a molecule in our DFT code, with a search for lower electronic states, 4 runs (2 to 7 atoms): 18 to 55 s each on 8 vCPUs (AMD EPYC, Intel Xeon).", "RPBE single point of a molecule in our DFT code, with a search for lower electronic states, 4 runs (2 to 7 atoms): 9 to 30 s each on 8 vCPUs (AMD EPYC, Intel Xeon).", "HSE06-D3(BJ) single point of a molecule in our DFT code, with a search for lower electronic states, 4 runs (2 to 7 atoms): 19 to 61 s each on 8 vCPUs (AMD EPYC, Intel Xeon).", "ωB97M-V single point of a molecule in our DFT code, with a search for lower electronic states, 4 runs (2 to 7 atoms): 63 to 158 s each on 8 vCPUs (AMD EPYC, Intel Xeon).", "HSE06-D3(BJ) single point in our DFT code, with a search for lower electronic states, 2 runs (192 atoms): 418 to 428 s each on 16 vCPUs (AMD EPYC).", "ωB97M-V single point in our DFT code, with a search for lower electronic states, 2 runs (192 atoms): 1,727 to 2,219 s each on 16 vCPUs (AMD EPYC).", "r²SCAN+rVV10 single point of the bulk crystal in our DFT code, with a search for lower electronic states (8 atoms): 4 s on 16 vCPUs (AMD EPYC).", "rev-vdW-DF2 single point of the bulk crystal in our DFT code, with a search for lower electronic states (8 atoms): 4 s on 16 vCPUs (AMD EPYC).", "RPBE single point of the bulk crystal in our DFT code, with a search for lower electronic states (8 atoms): 3 s on 16 vCPUs (AMD EPYC).", "HSE06-D3(BJ) single point of the bulk crystal in our DFT code, with a search for lower electronic states (8 atoms): 42 s on 16 vCPUs (AMD EPYC).", "ωB97M-V single point of the bulk crystal in our DFT code, with a search for lower electronic states (8 atoms): 23 s on one H200."]}